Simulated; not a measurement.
{"formula": "Co2MnS4", "space_group": "Imma", "property": "magnetic ground state among collinear orders", "method": {"name": "r²SCAN", "program": "dft", "known_error": "On metals of V to Ni other than oxides and halides in our tests, it told rightly whether a magnet has a net moment or is an antiferromagnet in 82 of 96, made strong magnets' net moments 14% too large on average, and gave moments to 13 of 22 that have no magnetic order. Its competing phases and elements may have used any of our builds. Put on one zero, their energies agreed within 0.13 meV per atom in nine of ten, but about one magnetic run in fifty ended in another state."}, "notes": ["The moments are spins alone, and a site's is that within a sphere whose radius is about 0.4 of its atom's shortest bond.", "A label such as Co1 counts that element's sites, in the structure's order.", "The polarisation is averaged over about 0.1 eV.", "In our tests r²SCAN made most magnetic metals' net moments too large, a few by over half. A weak moment can be several times too large, and even a large one may not be real.", "Without a U, r²SCAN can turn an insulating sulfide or selenide with moments into a metal, as r²SCAN did GaV₄S₈ in our tests, though most such metals had no gap in HSE06 either."], "caution": "Some of these results are doubtful; see the notes after them.", "values": {"magnetic_order": "ferrimagnetic", "kind_of_order_is_decided_in_this_method": true, "net_moment_μB_per_formula_unit": 1.0, "magnetisation_T": 0.1, "site_moments_μB": {"Co1": 0.07, "Co2": -2.07, "Mn": 3.39, "S1": -0.1, "S2": -0.09}, "spin_polarisation_at_fermi_level_percent": 97, "whole_band_gap_of_the_insulating_spin_eV": 0.61, "list_of_orders": [{"order": "the ground state's order (spins opposed in none of the Mn–Mn pairs at 3.47 Å, all of the Co2–Mn pairs at 3.83 Å, none of the Co2–Co2 pairs at 4.00 Å and none at 4.33 Å)", "energy_meV_per_magnetic_atom": -108}, {"order": "spins opposed in none of the Mn–Mn pairs at 3.47 Å, none of the Co2–Mn pairs at 3.83 Å, all of the Co2–Co2 pairs at 4.00 Å and none at 4.33 Å", "energy_meV_per_magnetic_atom": -89}, {"order": "spins opposed in all of the Mn–Mn pairs at 3.47 Å, half of the Co2–Mn pairs at 3.83 Å, all of the Co2–Co2 pairs at 4.00 Å and all at 4.33 Å", "energy_meV_per_magnetic_atom": -56}, {"order": "parallel spins (1.6 μB on Co)", "energy_meV_per_magnetic_atom": 0}]}, "structure": {"cell": {"a": 6.788, "b": 6.835, "c": 9.631}, "sites": [["Co", "4a", 0, 0, 0], ["Co", "4e", 0, 0.25, 0.6269], ["Mn", "4c", 0.25, 0.25, 0.25], ["S", "8h", 0, 0.0087, 0.2367], ["S", "8i", 0.2253, 0.25, 0.0033]], "relaxed_in": "r²SCAN", "starting_structure": "a calculated one from the Alexandria database"}, "ground_state": {"method": "r²SCAN", "program": "dft", "energy_above_hull_meV_per_atom": 35}, "notes_on_the_results": {"notes": ["By their coarse meshes of k-points, the list's energies can be several meV off.", "Another structure of this formula, one built by analogy with a form of NiCo₂S₄, in space group Fd-3m, lies 23 meV per atom below the crystal.", "Spins are parallel out to 3.39 Å, and opposed in all of the Co2–Mn pairs at 4.00 Å and in none of the Co2–Co2 pairs at 4.14 Å.", "This is the lowest state found from 17 collinear starts. The list's distances and energies, per magnetic atom, are from rougher runs with fewer k-points, on the structure relaxed from parallel spins. With the two compared states relaxed and with the full k-points, this state lies 140 meV per magnetic atom below parallel spins. The list leaves out further states, from −56 up. The atoms that count as magnetic here are half of the Co and all of the Mn.", "It is a half-metal, with its gap in the minority spin."]}}